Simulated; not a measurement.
{"formula": "V3W3Mo2", "space_group": "Immm", "property": "plasma frequency and Fermi velocity", "method": {"name": "r²SCAN", "program": "The DFT code and BoltzTraP2 26.3.1", "known_error": "In our tests on 28 metals, its plasma frequencies missed the measured ones by 13% in the median and were mostly too high, most of all in the magnets Fe and FeSn, at 1.7 and 2.6 times the measured."}, "notes": ["BoltzTraP2 interpolated the bands from 1972 irreducible k-points. The sums over the Fermi surface are at 300 K, without spin–orbit coupling. The plasma frequency is Drude's, unscreened. All electrons are taken to have one mean free path λ, which isn't calculated. Correlations that make electrons heavier are left out."], "values": {"plasma_frequency_eV": 6.65, "rms_fermi_velocity_1e5_m_per_s": 7.14, "resistivity_times_mean_free_path_1e-16_ohm_m2": 8.43, "lowest_plasma_frequency_eV": 5.57, "highest_plasma_frequency_eV": 7.3, "resistivity_times_mean_free_path_along_best_axis_1e-16_ohm_m2": 6.98, "resistivity_times_mean_free_path_along_worst_axis_1e-16_ohm_m2": 11.8}, "structure": {"cell": {"a": 3.093, "b": 4.38, "c": 17.399}, "sites": [["V", "2a", 0, 0, 0], ["V", "4j", 0.5, 0, 0.3766], ["W", "2c", 0.5, 0.5, 0], ["W", "4j", 0.5, 0, 0.1235], ["Mo", "4i", 0, 0, 0.2501]], "relaxed_in": "r²SCAN", "starting_structure": "a calculated one from the Alexandria database"}, "ground_state": {"method": "r²SCAN", "program": "dft", "energy_above_hull_meV_per_atom": 16, "magnetic_order": "none"}, "notes_on_the_results": {"notes": ["The plasma frequency is 7.30 eV along a, 6.94 along b and 5.57 along c, with a root mean square of 6.65. On their own k-mesh, these sums have 0.49 states per eV and atom at the Fermi level.", "The resistivity times λ is 6.98 × 10⁻¹⁶ Ω m² along a, 7.81 along b and 11.8 along c, with a harmonic mean of 8.43."]}, "run_times": {"this_property": ["r²SCAN single point with band energies (8 atoms, 405 k-points, bands at 120 k-points): 23 s on 4 vCPUs (AMD EPYC).", "r²SCAN single point with band energies, 7 runs (8 atoms, 405 k-points): from 7 s (bands at 278 k-points) to 17 s (bands at 986 k-points) on 16 vCPUs (AMD EPYC), summing to 86 s.", "BoltzTraP2, band interpolation and Boltzmann transport, 4 runs (8 atoms, 10 bands): from 14 s (120 irreducible k-points) to 42 s (1,972 irreducible k-points) on 4 vCPUs (AMD EPYC), summing to 90 s.", "Together these used 30 vCPU-minutes."]}}